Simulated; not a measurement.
{"material": "amorphous Zr₀.₈Nb₀.₂O₂.₁ on GaN", "family": "amorphous insulators on GaN and silicon carbide", "design": {"channel": "GaN", "host": "Zr", "guest": "Nb", "share": 0.2, "nitrogen": 0}, "what": "one periodic stack of amorphous Zr₀.₈Nb₀.₂O₂.₁ and GaN(0001), with two interfaces", "formula": "Ga120Nb6Zr24H18N120O72", "method": "Quenched from the melt with the learned potential PET-MAD, and partly relaxed in r²SCAN with the channel's inner planes held. The barriers use this stack's line-up, HSE06 edges for the channel, and dielectric-dependent PBE0 edges for the vibrating glass. The channel is two mirrored halves, whose backs are capped with hydrogen and face each other across a gap.", "check_against_measurements": {"summary": "Barriers for holes were compared with 18 photoemission values from three groups, mostly of simple oxides on GaN. A change of insulator within one group's values was 0.63 eV off, against 1.03 eV for predicting no change, but among the metal oxides alone it was hardly better than predicting no change. Barriers for electrons failed the same check (1.6 eV off, no better than no change), and oxynitrides, the interface's own dipole and the other properties are unchecked.", "properties": {"barrier for holes": {"bar": "missed, with an error in a change of 0.63 eV, where 0.5 was allowed and predicting no change gives 1.03", "least_change_taken_as_resolved": "0.65 eV"}}, "failed": {"barrier for electrons": "an error in a change of 1.63 eV, against a bar of 0.50 and 1.60 for predicting no change"}}, "known_limit": "Against 12 measured cases on GaN and SiC, ten of this method's conduction edges were within about 0.8 eV, as often high as low. MgO's was about 3 eV too low, and that of an oxide of Al and Ti 1.5 eV too high. So a change in the barrier for electrons between insulators was no better than predicting none.", "caveats": ["By our own rule, a cell is partly crystallised if its cations' strongest Bragg peak is over half a perfect crystal's. Glassy ones have 0.15 to 0.4 of it, and some lie between.", "The hybrid's gaps of these glasses can miss those of real films by about 2 eV either way. Silica's is 9.9 eV against a measured 8.9 (Afanas'ev and Stesmans, 2000), and MgO's barriers on GaN are 2.3 eV for holes and 0.1 for electrons, against a measured 1.2 and 2.8 (Supardan and colleagues, 2019)."], "against_photoemission": "This very pair wasn't compared. In the check's ZrO₂ on GaN, the insulator's conduction edge over the channel's valence edge is 0.32 eV below one group's measured value, and the barrier for holes is 0.75 eV above one group's measured value. This design may miss by another amount.", "quench_ps": 13.8, "partly_crystallised": false, "strongest_bragg_peak_of_the_cations": 0.305, "barriers_ev": {"electrons": 1.389, "holes": 0.731}, "r2scan_gap_at_one_k_point_ev": 2.206, "largest_force_left_ev_angstrom": 0.082, "structure_from_learned_potential": {"lattice_angstrom": [[9.567, 5.524, 0.0], [-9.567, 5.524, 0.0], [0.0, 0.0, 43.909]], "sites_fractional": [["Ga", 0.0007, 0.4996, 0.6405], ["Ga", 0.1637, 0.8399, 0.6394], ["Ga", 0.9943, 0.9999, 0.6368], ["Ga", 0.1642, 0.3342, 0.6401], ["Ga", 0.3292, 0.6635, 0.639], ["Ga", 0.3372, 0.1719, 0.6355], ["Ga", 0.5011, 0.4994, 0.6417], ["Ga", 0.6583, 0.8333, 0.6413], ["Ga", 0.4914, 0.996, 0.6404], ["Ga", 0.6632, 0.3314, 0.6368], ["Ga", 0.8315, 0.6687, 0.6385], ["Ga", 0.8326, 0.1678, 0.6373], ["N", 0.1634, 0.6705, 0.6261], ["N", 0.33, 0.0006, 0.6235], ["N", 0.1655, 0.168, 0.6248], ["N", 0.3335, 0.4983, 0.6255], ["N", 0.4929, 0.8314, 0.6244], ["N", 0.5017, 0.3384, 0.6226], ["N", 0.6639, 0.6689, 0.6258], ["N", 0.8253, 0.997, 0.624], ["N", 0.6605, 0.1608, 0.6244], ["N", 0.8347, 0.5018, 0.6253], ["N", 0.9978, 0.8347, 0.6235], ["N", 0.0008, 0.3365, 0.6235], ["Ga", 0.1662, 0.6672, 0.5806], ["Ga", 0.3333, 0.9994, 0.5795], ["Ga", 0.1664, 0.1674, 0.5798], ["Ga", 0.3339, 0.4995, 0.5807], ["Ga", 0.4994, 0.8333, 0.5803], ["Ga", 0.5007, 0.335, 0.5791], ["Ga", 0.6657, 0.667, 0.5808], ["Ga", 0.8312, 0.9988, 0.5798], ["Ga", 0.6652, 0.1649, 0.58], ["Ga", 0.8344, 0.5006, 0.5803], ["Ga", 0.0001, 0.8334, 0.5795], ["Ga", 0.0006, 0.3342, 0.5797], ["N", 0.0, 0.5, 0.5653], ["N", 0.1667, 0.8333, 0.5653], ["N", 0.0, 0.0, 0.5653], ["N", 0.1667, 0.3333, 0.5653], ["N", 0.3333, 0.6667, 0.5653], ["N", 0.3333, 0.1667, 0.5653], ["N", 0.5, 0.5, 0.5653], ["N", 0.6667, 0.8333, 0.5653], ["N", 0.5, 0.0, 0.5653], ["N", 0.6667, 0.3333, 0.5653], ["N", 0.8333, 0.6667, 0.5653], ["N", 0.8333, 0.1667, 0.5653], ["Ga", 0.0, 0.5, 0.5207], ["Ga", 0.1667, 0.8333, 0.5207], ["Ga", 0.0, 0.0, 0.5207], ["Ga", 0.1667, 0.3333, 0.5207], ["Ga", 0.3333, 0.6667, 0.5207], ["Ga", 0.3333, 0.1667, 0.5207], ["Ga", 0.5, 0.5, 0.5207], ["Ga", 0.6667, 0.8333, 0.5207], ["Ga", 0.5, 0.0, 0.5207], ["Ga", 0.6667, 0.3333, 0.5207], ["Ga", 0.8333, 0.6667, 0.5207], ["Ga", 0.8333, 0.1667, 0.5207], ["N", 0.1667, 0.6667, 0.5061], ["N", 0.3333, 1.0, 0.5061], ["N", 0.1667, 0.1667, 0.5061], ["N", 0.3333, 0.5, 0.5061], ["N", 0.5, 0.8333, 0.5061], ["N", 0.5, 0.3333, 0.5061], ["N", 0.6667, 0.6667, 0.5061], ["N", 0.8333, 1.0, 0.5061], ["N", 0.6667, 0.1667, 0.5061], ["N", 0.8333, 0.5, 0.5061], ["N", 0.0, 0.8333, 0.5061], ["N", 1.0, 0.3333, 0.5061], ["Ga", 0.1667, 0.6667, 0.4615], ["Ga", 0.3333, 1.0, 0.4615], ["Ga", 0.1667, 0.1667, 0.4615], ["Ga", 0.3333, 0.5, 0.4615], ["Ga", 0.5, 0.8333, 0.4615], ["Ga", 0.5, 0.3333, 0.4615], ["Ga", 0.6667, 0.6667, 0.4615], ["Ga", 0.8333, 1.0, 0.4615], ["Ga", 0.6667, 0.1667, 0.4615], ["Ga", 0.8333, 0.5, 0.4615], ["Ga", 0.0, 0.8333, 0.4615], ["Ga", 1.0, 0.3333, 0.4615], ["N", 0.0, 0.5, 0.447], ["N", 0.1667, 0.8333, 0.447], ["N", 0.0, 0.0, 0.447], ["N", 0.1667, 0.3333, 0.447], ["N", 0.3333, 0.6667, 0.447], ["N", 0.3333, 0.1667, 0.447], ["N", 0.5, 0.5, 0.447], ["N", 0.6667, 0.8333, 0.447], ["N", 0.5, 0.0, 0.447], ["N", 0.6667, 0.3333, 0.447], ["N", 0.8333, 0.6667, 0.447], ["N", 0.8333, 0.1667, 0.447], ["Ga", 0.0, 0.5, 0.4024], ["Ga", 0.1667, 0.8333, 0.4024], ["Ga", 0.0, 0.0, 0.4024], ["Ga", 0.1667, 0.3333, 0.4024], ["Ga", 0.3333, 0.6667, 0.4024], ["Ga", 0.3333, 0.1667, 0.4024], ["Ga", 0.5, 0.5, 0.4024], ["Ga", 0.6667, 0.8333, 0.4024], ["Ga", 0.5, 0.0, 0.4024], ["Ga", 0.6667, 0.3333, 0.4024], ["Ga", 0.8333, 0.6667, 0.4024], ["Ga", 0.8333, 0.1667, 0.4024], ["N", 0.1667, 0.6667, 0.3878], ["N", 0.3333, 1.0, 0.3878], ["N", 0.1667, 0.1667, 0.3878], ["N", 0.3333, 0.5, 0.3878], ["N", 0.5, 0.8333, 0.3878], ["N", 0.5, 0.3333, 0.3878], ["N", 0.6667, 0.6667, 0.3878], ["N", 0.8333, 1.0, 0.3878], ["N", 0.6667, 0.1667, 0.3878], ["N", 0.8333, 0.5, 0.3878], ["N", 0.0, 0.8333, 0.3878], ["N", 1.0, 0.3333, 0.3878], ["H", 0.3333, 1.0, 0.3646], ["H", 0.1667, 0.1667, 0.3646], ["H", 0.3333, 0.5, 0.3646], ["H", 0.5, 0.8333, 0.3646], ["H", 0.6667, 0.6667, 0.3646], ["H", 0.6667, 0.1667, 0.3646], ["H", 0.8333, 0.5, 0.3646], ["H", 0.0, 0.8333, 0.3646], ["H", 1.0, 0.3333, 0.3646], ["Ga", 0.0076, 0.5039, 0.0], ["Ga", 0.1728, 0.8377, 0.0003], ["Ga", 0.0047, 0.0036, 0.9995], ["Ga", 0.1736, 0.3366, 0.9998], ["Ga", 0.3363, 0.6684, 0.9997], ["Ga", 0.3358, 0.1649, 0.0004], ["Ga", 0.506, 0.5077, 0.9992], ["Ga", 0.6732, 0.835, 0.9996], ["Ga", 0.502, 0.0005, 0.0018], ["Ga", 0.6713, 0.3356, 0.0074], ["Ga", 0.8362, 0.6689, 0.9997], ["Ga", 0.8412, 0.1695, 1.0], ["N", 0.1706, 0.6699, 0.0152], ["N", 0.3372, 0.0025, 0.0162], ["N", 0.1721, 0.1698, 0.0149], ["N", 0.3381, 0.5024, 0.0148], ["N", 0.5052, 0.8347, 0.014], ["N", 0.5033, 0.3366, 0.0135], ["N", 0.6707, 0.669, 0.0154], ["N", 0.8374, 0.0025, 0.0149], ["N", 0.6728, 0.1687, 0.0148], ["N", 0.8392, 0.5021, 0.0148], ["N", 0.0036, 0.8355, 0.0138], ["N", 0.0061, 0.3365, 0.0145], ["Ga", 0.1677, 0.6674, 0.0591], ["Ga", 0.3332, 1.0, 0.0598], ["Ga", 0.1668, 0.167, 0.059], ["Ga", 0.3337, 0.5003, 0.0589], ["Ga", 0.5007, 0.8326, 0.0588], ["Ga", 0.4985, 0.3339, 0.0595], ["Ga", 0.6671, 0.6672, 0.0591], ["Ga", 0.8339, 0.9999, 0.059], ["Ga", 0.6678, 0.1654, 0.06], ["Ga", 0.8362, 0.5024, 0.0598], ["Ga", 0.0007, 0.8341, 0.0586], ["Ga", 0.0012, 0.3338, 0.0589], ["N", 0.0, 0.5, 0.0737], ["N", 0.1667, 0.8333, 0.0737], ["N", 0.0, 0.0, 0.0737], ["N", 0.1667, 0.3333, 0.0737], ["N", 0.3333, 0.6667, 0.0737], ["N", 0.3333, 0.1667, 0.0737], ["N", 0.5, 0.5, 0.0737], ["N", 0.6667, 0.8333, 0.0737], ["N", 0.5, 0.0, 0.0737], ["N", 0.6667, 0.3333, 0.0737], ["N", 0.8333, 0.6667, 0.0737], ["N", 0.8333, 0.1667, 0.0737], ["Ga", 0.0, 0.5, 0.1183], ["Ga", 0.1667, 0.8333, 0.1183], ["Ga", 0.0, 0.0, 0.1183], ["Ga", 0.1667, 0.3333, 0.1183], ["Ga", 0.3333, 0.6667, 0.1183], ["Ga", 0.3333, 0.1667, 0.1183], ["Ga", 0.5, 0.5, 0.1183], ["Ga", 0.6667, 0.8333, 0.1183], ["Ga", 0.5, 0.0, 0.1183], ["Ga", 0.6667, 0.3333, 0.1183], ["Ga", 0.8333, 0.6667, 0.1183], ["Ga", 0.8333, 0.1667, 0.1183], ["N", 0.1667, 0.6667, 0.1329], ["N", 0.3333, 1.0, 0.1329], ["N", 0.1667, 0.1667, 0.1329], ["N", 0.3333, 0.5, 0.1329], ["N", 0.5, 0.8333, 0.1329], ["N", 0.5, 0.3333, 0.1329], ["N", 0.6667, 0.6667, 0.1329], ["N", 0.8333, 1.0, 0.1329], ["N", 0.6667, 0.1667, 0.1329], ["N", 0.8333, 0.5, 0.1329], ["N", 0.0, 0.8333, 0.1329], ["N", 1.0, 0.3333, 0.1329], ["Ga", 0.1667, 0.6667, 0.1774], ["Ga", 0.3333, 1.0, 0.1774], ["Ga", 0.1667, 0.1667, 0.1774], ["Ga", 0.3333, 0.5, 0.1774], ["Ga", 0.5, 0.8333, 0.1774], ["Ga", 0.5, 0.3333, 0.1774], ["Ga", 0.6667, 0.6667, 0.1774], ["Ga", 0.8333, 1.0, 0.1774], ["Ga", 0.6667, 0.1667, 0.1774], ["Ga", 0.8333, 0.5, 0.1774], ["Ga", 0.0, 0.8333, 0.1774], ["Ga", 1.0, 0.3333, 0.1774], ["N", 0.0, 0.5, 0.192], ["N", 0.1667, 0.8333, 0.192], ["N", 0.0, 0.0, 0.192], ["N", 0.1667, 0.3333, 0.192], ["N", 0.3333, 0.6667, 0.192], ["N", 0.3333, 0.1667, 0.192], ["N", 0.5, 0.5, 0.192], ["N", 0.6667, 0.8333, 0.192], ["N", 0.5, 0.0, 0.192], ["N", 0.6667, 0.3333, 0.192], ["N", 0.8333, 0.6667, 0.192], ["N", 0.8333, 0.1667, 0.192], ["Ga", 0.0, 0.5, 0.2366], ["Ga", 0.1667, 0.8333, 0.2366], ["Ga", 0.0, 0.0, 0.2366], ["Ga", 0.1667, 0.3333, 0.2366], ["Ga", 0.3333, 0.6667, 0.2366], ["Ga", 0.3333, 0.1667, 0.2366], ["Ga", 0.5, 0.5, 0.2366], ["Ga", 0.6667, 0.8333, 0.2366], ["Ga", 0.5, 0.0, 0.2366], ["Ga", 0.6667, 0.3333, 0.2366], ["Ga", 0.8333, 0.6667, 0.2366], ["Ga", 0.8333, 0.1667, 0.2366], ["N", 0.1667, 0.6667, 0.2512], ["N", 0.3333, 1.0, 0.2512], ["N", 0.1667, 0.1667, 0.2512], ["N", 0.3333, 0.5, 0.2512], ["N", 0.5, 0.8333, 0.2512], ["N", 0.5, 0.3333, 0.2512], ["N", 0.6667, 0.6667, 0.2512], ["N", 0.8333, 1.0, 0.2512], ["N", 0.6667, 0.1667, 0.2512], ["N", 0.8333, 0.5, 0.2512], ["N", 0.0, 0.8333, 0.2512], ["N", 1.0, 0.3333, 0.2512], ["H", 0.3333, 1.0, 0.2744], ["H", 0.1667, 0.1667, 0.2744], ["H", 0.3333, 0.5, 0.2744], ["H", 0.5, 0.8333, 0.2744], ["H", 0.6667, 0.6667, 0.2744], ["H", 0.6667, 0.1667, 0.2744], ["H", 0.8333, 0.5, 0.2744], ["H", 0.0, 0.8333, 0.2744], ["H", 1.0, 0.3333, 0.2744], ["O", 0.8611, 0.8511, 0.9085], ["Zr", 0.8085, 0.3162, 0.7069], ["O", 0.8064, 0.6016, 0.8002], ["O", 0.4581, 0.9713, 0.8552], ["O", 0.1271, 0.3531, 0.7366], ["O", 0.8414, 0.9027, 0.8063], ["Zr", 0.8798, 0.5617, 0.7598], ["Zr", 0.3501, 0.0256, 0.8288], ["O", 0.1439, 0.857, 0.8454], ["O", 0.2814, 0.1649, 0.8415], ["O", 0.9707, 0.0013, 0.6786], ["O", 0.3354, 0.3418, 0.905], ["O", 0.1549, 0.8901, 0.6815], ["O", 0.2068, 0.9967, 0.7847], ["O", 0.229, 0.6822, 0.7343], ["O", 0.3547, 0.8546, 0.9109], ["O", 0.296, 0.4534, 0.853], ["Zr", 0.6955, 0.6666, 0.9292], ["O", 0.516, 0.1816, 0.799], ["Zr", 0.9339, 0.2825, 0.7715], ["O", 0.1902, 0.3415, 0.9572], ["Nb", 0.2067, 0.5023, 0.8245], ["O", 0.5478, 0.2764, 0.8544], ["O", 0.498, 0.0263, 0.9611], ["O", 0.5984, 0.7847, 0.849], ["O", 0.0002, 0.1172, 0.7631], ["O", 0.3358, 0.6023, 0.7948], ["Zr", 0.5604, 0.0713, 0.7665], ["O", 0.0209, 0.5085, 0.9581], ["O", 0.7056, 0.8429, 0.9582], ["O", 0.3823, 0.9078, 0.7938], ["O", 0.5238, 0.1775, 0.9106], ["Nb", 0.3854, 0.0286, 0.9305], ["O", 0.8614, 0.7082, 0.6798], ["O", 0.8729, 0.7354, 0.8534], ["O", 0.3176, 0.3532, 0.7817], ["O", 0.9741, 0.4503, 0.7407], ["Nb", 0.9627, 0.8475, 0.7071], ["O", 0.1495, 0.3293, 0.6822], ["O", 0.0185, 0.7635, 0.7396], ["O", 0.5142, 0.6822, 0.9072], ["Zr", 0.4623, 0.8126, 0.7087], ["Zr", 0.9968, 0.3441, 0.9288], ["O", 0.84, 0.8764, 0.7305], ["Zr", 0.2069, 0.1595, 0.765], ["Zr", 0.5265, 0.8625, 0.8797], ["O", 0.3697, 0.9594, 0.7358], ["Zr", 0.3981, 0.3455, 0.8591], ["O", 0.6072, 0.8303, 0.6816], ["O", 0.5204, 0.4781, 0.6823], ["O", 0.8579, 0.1771, 0.9581], ["O", 0.6238, 0.2123, 0.7328], ["Zr", 0.834, 0.0055, 0.93], ["O", 0.2, 0.843, 0.959], ["Nb", 0.1652, 0.5141, 0.7123], ["O", 0.772, 0.4854, 0.722], ["O", 0.435, 0.9598, 0.6816], ["O", 0.8093, 0.6429, 0.9593], ["O", 0.3049, 0.6387, 0.6812], ["O", 0.8502, 0.3404, 0.905], ["O", 0.5556, 0.4915, 0.828], ["O", 0.3218, 0.654, 0.9582], ["O", 0.1753, 0.5125, 0.9107], ["O", 0.661, 0.5049, 0.9018], ["O", 0.0173, 0.0327, 0.9582], ["O", 0.7463, 0.1006, 0.7856], ["O", 0.3724, 0.2064, 0.734], ["Zr", 0.5563, 0.3718, 0.7125], ["O", 0.8124, 0.4517, 0.8481], ["O", 0.1301, 0.5937, 0.8451], ["O", 0.568, 0.4705, 0.7543], ["O", 0.5109, 0.534, 0.9577], ["O", 0.0376, 0.7021, 0.9016], ["Zr", 0.0025, 0.1639, 0.7077], ["O", 0.0558, 0.3427, 0.8085], ["Zr", 0.6585, 0.3836, 0.8148], ["Zr", 0.7723, 0.936, 0.7685], ["O", 0.8054, 0.3732, 0.7848], ["O", 0.0638, 0.6558, 0.7902], ["O", 0.8472, 0.1733, 0.7315], ["O", 0.205, 0.0213, 0.907], ["O", 0.6681, 0.3184, 0.678], ["Zr", 0.6939, 0.3563, 0.8882], ["O", 0.1337, 0.0437, 0.7218], ["O", 0.0125, 0.4858, 0.6838], ["O", 0.691, 0.9976, 0.9013], ["O", 0.403, 0.5941, 0.7319], ["Zr", 0.9817, 0.6464, 0.8328], ["O", 0.617, 0.7131, 0.782], ["O", 0.5802, 0.9054, 0.7465], ["O", 0.8586, 0.1913, 0.6784], ["Nb", 0.3098, 0.0414, 0.7045], ["Zr", 0.0332, 0.8581, 0.8841], ["Zr", 0.1718, 0.6858, 0.931], ["O", 0.3271, 0.1476, 0.9584], ["Zr", 0.1832, 0.1713, 0.9307], ["O", 0.3883, 0.1861, 0.6769], ["Zr", 0.2146, 0.8218, 0.7672], ["Zr", 0.3572, 0.5249, 0.9284], ["O", 0.0151, 0.1769, 0.9103], ["Zr", 0.709, 0.7218, 0.8257], ["Nb", 0.4528, 0.544, 0.7675]]}, "structure_after_r2scan": {"lattice_angstrom": [[9.567, 5.524, 0.0], [-9.567, 5.524, 0.0], [0.0, 0.0, 43.909]], "sites_fractional": [["Ga", 1.0, 0.4981, 0.6408], ["Ga", 0.163, 0.839, 0.6396], ["Ga", 0.9936, 0.9983, 0.6369], ["Ga", 0.1634, 0.3325, 0.64], ["Ga", 0.3275, 0.662, 0.639], ["Ga", 0.3372, 0.1709, 0.6356], ["Ga", 0.5005, 0.4982, 0.6413], ["Ga", 0.6573, 0.8321, 0.641], ["Ga", 0.4903, 0.9947, 0.6401], ["Ga", 0.6634, 0.3307, 0.6367], ["Ga", 0.8312, 0.6675, 0.6385], ["Ga", 0.8319, 0.1668, 0.6372], ["N", 0.1621, 0.6693, 0.6261], ["N", 0.3291, 0.9996, 0.6235], ["N", 0.1651, 0.1665, 0.6248], ["N", 0.3325, 0.4974, 0.6255], ["N", 0.4914, 0.83, 0.6243], ["N", 0.5015, 0.3369, 0.6226], ["N", 0.6638, 0.6681, 0.6257], ["N", 0.8251, 0.9962, 0.624], ["N", 0.66, 0.1599, 0.6244], ["N", 0.8347, 0.501, 0.6252], ["N", 0.9973, 0.8338, 0.6235], ["N", 0.0003, 0.3357, 0.6235], ["Ga", 0.1659, 0.6671, 0.5807], ["Ga", 0.3331, 0.9993, 0.5796], ["Ga", 0.1664, 0.1672, 0.5799], ["Ga", 0.3337, 0.4995, 0.5807], ["Ga", 0.4991, 0.8332, 0.5803], ["Ga", 0.5007, 0.3349, 0.5791], ["Ga", 0.6658, 0.6671, 0.5808], ["Ga", 0.8312, 0.9988, 0.5798], ["Ga", 0.6651, 0.1648, 0.58], ["Ga", 0.8345, 0.5007, 0.5803], ["Ga", 0.0, 0.8333, 0.5796], ["Ga", 0.0007, 0.3343, 0.5798], ["N", 0.0, 0.5, 0.5653], ["N", 0.1667, 0.8333, 0.5653], ["N", 0.0, 0.0, 0.5653], ["N", 0.1667, 0.3333, 0.5653], ["N", 0.3333, 0.6667, 0.5653], ["N", 0.3333, 0.1667, 0.5653], ["N", 0.5, 0.5, 0.5653], ["N", 0.6667, 0.8333, 0.5653], ["N", 0.5, 0.0, 0.5653], ["N", 0.6667, 0.3333, 0.5653], ["N", 0.8333, 0.6667, 0.5653], ["N", 0.8333, 0.1667, 0.5653], ["Ga", 0.0, 0.5, 0.5207], ["Ga", 0.1667, 0.8333, 0.5207], ["Ga", 0.0, 0.0, 0.5207], ["Ga", 0.1667, 0.3333, 0.5207], ["Ga", 0.3333, 0.6667, 0.5207], ["Ga", 0.3333, 0.1667, 0.5207], ["Ga", 0.5, 0.5, 0.5207], ["Ga", 0.6667, 0.8333, 0.5207], ["Ga", 0.5, 0.0, 0.5207], ["Ga", 0.6667, 0.3333, 0.5207], ["Ga", 0.8333, 0.6667, 0.5207], ["Ga", 0.8333, 0.1667, 0.5207], ["N", 0.1667, 0.6667, 0.5061], ["N", 0.3333, 1.0, 0.5061], ["N", 0.1667, 0.1667, 0.5061], ["N", 0.3333, 0.5, 0.5061], ["N", 0.5, 0.8333, 0.5061], ["N", 0.5, 0.3333, 0.5061], ["N", 0.6667, 0.6667, 0.5061], ["N", 0.8333, 1.0, 0.5061], ["N", 0.6667, 0.1667, 0.5061], ["N", 0.8333, 0.5, 0.5061], ["N", 0.0, 0.8333, 0.5061], ["N", 1.0, 0.3333, 0.5061], ["Ga", 0.1667, 0.6667, 0.4615], ["Ga", 0.3333, 1.0, 0.4615], ["Ga", 0.1667, 0.1667, 0.4615], ["Ga", 0.3333, 0.5, 0.4615], ["Ga", 0.5, 0.8333, 0.4615], ["Ga", 0.5, 0.3333, 0.4615], ["Ga", 0.6667, 0.6667, 0.4615], ["Ga", 0.8333, 1.0, 0.4615], ["Ga", 0.6667, 0.1667, 0.4615], ["Ga", 0.8333, 0.5, 0.4615], ["Ga", 0.0, 0.8333, 0.4615], ["Ga", 1.0, 0.3333, 0.4615], ["N", 0.0, 0.5, 0.447], ["N", 0.1667, 0.8333, 0.447], ["N", 0.0, 0.0, 0.447], ["N", 0.1667, 0.3333, 0.447], ["N", 0.3333, 0.6667, 0.447], ["N", 0.3333, 0.1667, 0.447], ["N", 0.5, 0.5, 0.447], ["N", 0.6667, 0.8333, 0.447], ["N", 0.5, 0.0, 0.447], ["N", 0.6667, 0.3333, 0.447], ["N", 0.8333, 0.6667, 0.447], ["N", 0.8333, 0.1667, 0.447], ["Ga", 0.0, 0.5, 0.4024], ["Ga", 0.1667, 0.8333, 0.4024], ["Ga", 0.0, 0.0, 0.4024], ["Ga", 0.1667, 0.3333, 0.4024], ["Ga", 0.3333, 0.6667, 0.4024], ["Ga", 0.3333, 0.1667, 0.4024], ["Ga", 0.5, 0.5, 0.4024], ["Ga", 0.6667, 0.8333, 0.4024], ["Ga", 0.5, 0.0, 0.4024], ["Ga", 0.6667, 0.3333, 0.4024], ["Ga", 0.8333, 0.6667, 0.4024], ["Ga", 0.8333, 0.1667, 0.4024], ["N", 0.1667, 0.6667, 0.3878], ["N", 0.3333, 1.0, 0.3878], ["N", 0.1667, 0.1667, 0.3878], ["N", 0.3333, 0.5, 0.3878], ["N", 0.5, 0.8333, 0.3878], ["N", 0.5, 0.3333, 0.3878], ["N", 0.6667, 0.6667, 0.3878], ["N", 0.8333, 1.0, 0.3878], ["N", 0.6667, 0.1667, 0.3878], ["N", 0.8333, 0.5, 0.3878], ["N", 0.0, 0.8333, 0.3878], ["N", 1.0, 0.3333, 0.3878], ["H", 0.3333, 1.0, 0.3646], ["H", 0.1667, 0.1667, 0.3646], ["H", 0.3333, 0.5, 0.3646], ["H", 0.5, 0.8333, 0.3646], ["H", 0.6667, 0.6667, 0.3646], ["H", 0.6667, 0.1667, 0.3646], ["H", 0.8333, 0.5, 0.3646], ["H", 0.0, 0.8333, 0.3646], ["H", 1.0, 0.3333, 0.3646], ["Ga", 0.0062, 0.502, 0.9998], ["Ga", 0.1715, 0.8356, 0.9999], ["Ga", 0.0031, 0.0015, 0.9993], ["Ga", 0.1723, 0.3348, 0.9997], ["Ga", 0.335, 0.6668, 0.9993], ["Ga", 0.3343, 0.1628, 0.0002], ["Ga", 0.5046, 0.5059, 0.9991], ["Ga", 0.6719, 0.8331, 0.9993], ["Ga", 0.5009, 0.9991, 0.0016], ["Ga", 0.6704, 0.3345, 0.0069], ["Ga", 0.8346, 0.6667, 0.9992], ["Ga", 0.8396, 0.1673, 0.9999], ["N", 0.1697, 0.6684, 0.015], ["N", 0.3359, 0.0006, 0.016], ["N", 0.1709, 0.168, 0.0147], ["N", 0.3371, 0.5011, 0.0146], ["N", 0.504, 0.8331, 0.0139], ["N", 0.502, 0.3349, 0.0134], ["N", 0.6697, 0.6673, 0.0152], ["N", 0.8362, 0.0006, 0.0148], ["N", 0.6716, 0.1675, 0.0147], ["N", 0.8384, 0.5009, 0.0147], ["N", 0.0023, 0.8335, 0.0136], ["N", 0.005, 0.3348, 0.0144], ["Ga", 0.1675, 0.6673, 0.0589], ["Ga", 0.3329, 0.9997, 0.0596], ["Ga", 0.1666, 0.1668, 0.0589], ["Ga", 0.3335, 0.5002, 0.0588], ["Ga", 0.5005, 0.8323, 0.0586], ["Ga", 0.4983, 0.3338, 0.0593], ["Ga", 0.667, 0.6671, 0.059], ["Ga", 0.8337, 0.9996, 0.0589], ["Ga", 0.6676, 0.1653, 0.0598], ["Ga", 0.836, 0.5023, 0.0597], ["Ga", 0.0005, 0.8338, 0.0584], ["Ga", 0.0011, 0.3337, 0.0588], ["N", 0.0, 0.5, 0.0737], ["N", 0.1667, 0.8333, 0.0737], ["N", 0.0, 0.0, 0.0737], ["N", 0.1667, 0.3333, 0.0737], ["N", 0.3333, 0.6667, 0.0737], ["N", 0.3333, 0.1667, 0.0737], ["N", 0.5, 0.5, 0.0737], ["N", 0.6667, 0.8333, 0.0737], ["N", 0.5, 0.0, 0.0737], ["N", 0.6667, 0.3333, 0.0737], ["N", 0.8333, 0.6667, 0.0737], ["N", 0.8333, 0.1667, 0.0737], ["Ga", 0.0, 0.5, 0.1183], ["Ga", 0.1667, 0.8333, 0.1183], ["Ga", 0.0, 0.0, 0.1183], ["Ga", 0.1667, 0.3333, 0.1183], ["Ga", 0.3333, 0.6667, 0.1183], ["Ga", 0.3333, 0.1667, 0.1183], ["Ga", 0.5, 0.5, 0.1183], ["Ga", 0.6667, 0.8333, 0.1183], ["Ga", 0.5, 0.0, 0.1183], ["Ga", 0.6667, 0.3333, 0.1183], ["Ga", 0.8333, 0.6667, 0.1183], ["Ga", 0.8333, 0.1667, 0.1183], ["N", 0.1667, 0.6667, 0.1329], ["N", 0.3333, 1.0, 0.1329], ["N", 0.1667, 0.1667, 0.1329], ["N", 0.3333, 0.5, 0.1329], ["N", 0.5, 0.8333, 0.1329], ["N", 0.5, 0.3333, 0.1329], ["N", 0.6667, 0.6667, 0.1329], ["N", 0.8333, 1.0, 0.1329], ["N", 0.6667, 0.1667, 0.1329], ["N", 0.8333, 0.5, 0.1329], ["N", 0.0, 0.8333, 0.1329], ["N", 1.0, 0.3333, 0.1329], ["Ga", 0.1667, 0.6667, 0.1774], ["Ga", 0.3333, 1.0, 0.1774], ["Ga", 0.1667, 0.1667, 0.1774], ["Ga", 0.3333, 0.5, 0.1774], ["Ga", 0.5, 0.8333, 0.1774], ["Ga", 0.5, 0.3333, 0.1774], ["Ga", 0.6667, 0.6667, 0.1774], ["Ga", 0.8333, 1.0, 0.1774], ["Ga", 0.6667, 0.1667, 0.1774], ["Ga", 0.8333, 0.5, 0.1774], ["Ga", 0.0, 0.8333, 0.1774], ["Ga", 1.0, 0.3333, 0.1774], ["N", 0.0, 0.5, 0.192], ["N", 0.1667, 0.8333, 0.192], ["N", 0.0, 0.0, 0.192], ["N", 0.1667, 0.3333, 0.192], ["N", 0.3333, 0.6667, 0.192], ["N", 0.3333, 0.1667, 0.192], ["N", 0.5, 0.5, 0.192], ["N", 0.6667, 0.8333, 0.192], ["N", 0.5, 0.0, 0.192], ["N", 0.6667, 0.3333, 0.192], ["N", 0.8333, 0.6667, 0.192], ["N", 0.8333, 0.1667, 0.192], ["Ga", 0.0, 0.5, 0.2366], ["Ga", 0.1667, 0.8333, 0.2366], ["Ga", 0.0, 0.0, 0.2366], ["Ga", 0.1667, 0.3333, 0.2366], ["Ga", 0.3333, 0.6667, 0.2366], ["Ga", 0.3333, 0.1667, 0.2366], ["Ga", 0.5, 0.5, 0.2366], ["Ga", 0.6667, 0.8333, 0.2366], ["Ga", 0.5, 0.0, 0.2366], ["Ga", 0.6667, 0.3333, 0.2366], ["Ga", 0.8333, 0.6667, 0.2366], ["Ga", 0.8333, 0.1667, 0.2366], ["N", 0.1667, 0.6667, 0.2512], ["N", 0.3333, 1.0, 0.2512], ["N", 0.1667, 0.1667, 0.2512], ["N", 0.3333, 0.5, 0.2512], ["N", 0.5, 0.8333, 0.2512], ["N", 0.5, 0.3333, 0.2512], ["N", 0.6667, 0.6667, 0.2512], ["N", 0.8333, 1.0, 0.2512], ["N", 0.6667, 0.1667, 0.2512], ["N", 0.8333, 0.5, 0.2512], ["N", 0.0, 0.8333, 0.2512], ["N", 1.0, 0.3333, 0.2512], ["H", 0.3333, 1.0, 0.2744], ["H", 0.1667, 0.1667, 0.2744], ["H", 0.3333, 0.5, 0.2744], ["H", 0.5, 0.8333, 0.2744], ["H", 0.6667, 0.6667, 0.2744], ["H", 0.6667, 0.1667, 0.2744], ["H", 0.8333, 0.5, 0.2744], ["H", 0.0, 0.8333, 0.2744], ["H", 1.0, 0.3333, 0.2744], ["O", 0.8554, 0.8437, 0.9084], ["Zr", 0.8051, 0.3117, 0.7074], ["O", 0.8017, 0.5897, 0.8005], ["O", 0.4519, 0.9588, 0.8551], ["O", 0.122, 0.3451, 0.7365], ["O", 0.8379, 0.8858, 0.8047], ["Zr", 0.8802, 0.5548, 0.7605], ["Zr", 0.3495, 0.0214, 0.829], ["O", 0.1393, 0.8517, 0.8454], ["O", 0.2813, 0.1612, 0.8421], ["O", 0.9689, 0.9961, 0.6785], ["O", 0.3291, 0.3356, 0.9054], ["O", 0.1525, 0.8866, 0.6817], ["O", 0.2049, 0.9921, 0.7851], ["O", 0.2197, 0.6777, 0.7344], ["O", 0.3492, 0.8483, 0.9108], ["O", 0.3004, 0.4506, 0.8523], ["Zr", 0.6908, 0.6594, 0.9289], ["O", 0.514, 0.1753, 0.7989], ["Zr", 0.9309, 0.2724, 0.772], ["O", 0.1858, 0.3367, 0.9572], ["Nb", 0.2017, 0.4939, 0.825], ["O", 0.5464, 0.2653, 0.8547], ["O", 0.4957, 0.0198, 0.9609], ["O", 0.5977, 0.777, 0.8489], ["O", 0.9939, 0.1094, 0.7631], ["O", 0.3206, 0.5947, 0.794], ["Zr", 0.557, 0.065, 0.7662], ["O", 0.0177, 0.504, 0.958], ["O", 0.701, 0.8366, 0.9579], ["O", 0.3807, 0.9037, 0.7937], ["O", 0.5162, 0.1701, 0.9106], ["Nb", 0.3803, 0.0208, 0.9308], ["O", 0.8595, 0.7024, 0.6799], ["O", 0.8686, 0.7277, 0.8535], ["O", 0.3106, 0.3481, 0.7816], ["O", 0.9718, 0.4437, 0.7411], ["Nb", 0.9598, 0.8411, 0.7075], ["O", 0.1458, 0.322, 0.6819], ["O", 0.0134, 0.7562, 0.74], ["O", 0.5094, 0.6744, 0.9072], ["Zr", 0.4581, 0.8098, 0.7078], ["Zr", 0.9942, 0.3379, 0.9292], ["O", 0.8348, 0.8714, 0.7298], ["Zr", 0.2007, 0.1525, 0.7655], ["Zr", 0.5229, 0.8526, 0.8795], ["O", 0.3646, 0.9521, 0.7358], ["Zr", 0.3993, 0.3407, 0.8599], ["O", 0.6032, 0.8265, 0.6811], ["O", 0.5168, 0.4743, 0.6817], ["O", 0.8547, 0.1709, 0.9582], ["O", 0.615, 0.2022, 0.7316], ["Zr", 0.8295, 0.9992, 0.9297], ["O", 0.1962, 0.8386, 0.9586], ["Nb", 0.1623, 0.5101, 0.7131], ["O", 0.7655, 0.4761, 0.7236], ["O", 0.4331, 0.9578, 0.6812], ["O", 0.8064, 0.6366, 0.9589], ["O", 0.2999, 0.6371, 0.6811], ["O", 0.8453, 0.3311, 0.9059], ["O", 0.5537, 0.4804, 0.828], ["O", 0.3181, 0.6491, 0.958], ["O", 0.1715, 0.5072, 0.9106], ["O", 0.6505, 0.4957, 0.9011], ["O", 0.0134, 0.0263, 0.9581], ["O", 0.7419, 0.0899, 0.7851], ["O", 0.3668, 0.1998, 0.7341], ["Zr", 0.5509, 0.3661, 0.7117], ["O", 0.811, 0.4445, 0.8492], ["O", 0.1267, 0.586, 0.8461], ["O", 0.5533, 0.4683, 0.7513], ["O", 0.5075, 0.5281, 0.9575], ["O", 0.0334, 0.6957, 0.9011], ["Zr", 0.9969, 0.1589, 0.7072], ["O", 0.0506, 0.3339, 0.8093], ["Zr", 0.6587, 0.3734, 0.8156], ["Zr", 0.765, 0.9249, 0.7682], ["O", 0.802, 0.3628, 0.7849], ["O", 0.0616, 0.6503, 0.791], ["O", 0.842, 0.1684, 0.7315], ["O", 0.2, 0.0148, 0.9072], ["O", 0.6702, 0.3197, 0.6777], ["Zr", 0.69, 0.3485, 0.8888], ["O", 0.1303, 0.036, 0.7223], ["O", 0.0099, 0.4807, 0.684], ["O", 0.687, 0.9901, 0.901], ["O", 0.3854, 0.5844, 0.7313], ["Zr", 0.9803, 0.6397, 0.8338], ["O", 0.6046, 0.7033, 0.7824], ["O", 0.5749, 0.8981, 0.746], ["O", 0.8556, 0.1876, 0.6783], ["Nb", 0.3075, 0.0382, 0.705], ["Zr", 0.0283, 0.8525, 0.8839], ["Zr", 0.1675, 0.68, 0.9306], ["O", 0.3237, 0.1427, 0.9584], ["Zr", 0.1794, 0.1648, 0.9307], ["O", 0.3866, 0.182, 0.6769], ["Zr", 0.2112, 0.8157, 0.7678], ["Zr", 0.3524, 0.5182, 0.9285], ["O", 0.011, 0.1706, 0.9104], ["Zr", 0.7038, 0.7093, 0.8252], ["Nb", 0.4411, 0.5373, 0.7667]]}, "definitions": "The barrier for holes is the channel's valence edge less the insulator's, and that for electrons is the insulator's conduction edge less the channel's. By our own rule, the glass's valence edge passes over one filled level for every 20 anions, which in oxides usually puts it 0.2 to 0.7 eV under the highest, and with nitrogen can put it further. Its conduction edge passes over up to as many empty levels that are spread over fewer than ten atoms.", "run_times": ["r²SCAN and HSE06 on the channel's crystal (4 atoms): 11 s on 16 vCPUs (Intel Xeon).", "melt, quench and vibrations of the glass with PET-MAD, 6 runs (93 atoms): 754 to 887 s each on 4 vCPUs (Intel Xeon).", "r²SCAN relaxation of the glass in the DFT code, 6 runs (93 atoms): 118 to 529 s each on 16 vCPUs (AMD EPYC, Intel Xeon).", "levels of the glass in the DFT code, once with HSE06 and twice with dielectric-dependent PBE0, 6 runs (93 atoms): 171 to 803 s each on 16 vCPUs (AMD EPYC, Intel Xeon).", "melt and quench of the insulator on the channel with PET-MAD, 10 runs (270 atoms): 630 to 1,645 s each on 16 vCPUs (AMD EPYC, Intel Xeon).", "r²SCAN relaxation of the stack in the DFT code, 10 runs (360 atoms): 341 to 605 s each on 16 vCPUs (AMD EPYC, Intel Xeon)."]}